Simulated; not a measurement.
{"formula": "MgTeO3·6H2O", "space_group": "R3", "property": "spin–orbit splittings at the band edges", "method": {"name": "r²SCAN with spin–orbit coupling", "program": "dft", "known_error": "In our tests on 11 semiconductors with no atom heavier than tellurium, r²SCAN's split-off energies were typically 5% under the measured ones (in Carrier and Wei, arXiv:cond-mat/0403409), while its gaps are usually too narrow, and its spin splittings have had only one test against measurement (Sakano et al., arXiv:1205.3005)."}, "notes": ["The bands, and so the gap, were made self-consistent with spin–orbit coupling, with no atom moved.", "Coordinates of k are in the reciprocal axes of the conventional cell.", "The remaining notes are on the crystal's structure and ground state.", "In a crystal of molecules, the gap in r²SCAN+rVV10 was typically 35 to 45% narrower than by G₀W₀ in our tests."], "values": {"r²SCAN_gap_without_the_coupling_eV": 4.83, "r²SCAN_gap_with_the_coupling_eV": 4.74, "valence_top_at": "near k = (0.04, 0.79, 0.5)", "conduction_bottom_at": "near k = (0.01, 0.99, 0.19)", "valence_spin_splitting_meV": 4, "valence_spin_splitting_coefficient_α_eV_Å": "under 0.05", "conduction_spin_splitting_meV": 250}, "structure": {"cell": {"a": 8.933, "c": 8.767}, "sites": [["Mg", "3a", 0, 0, -0.0015], ["H", "9b", 0.0224, 0.1834, 0.2527], ["H", "9b", 0.0237, 0.4081, 0.7843], ["H", "9b", 0.0307, 0.5541, 0.5062], ["H", "9b", 0.1341, 0.761, 0.4944], ["Te", "3a", 0, 0, 0.5398], ["O", "9b", 0.0078, 0.8131, 0.8669], ["O", "9b", 0.0593, 0.2043, 0.4335], ["O", "9b", 0.1492, 0.476, 0.8088]], "relaxed_in": "r²SCAN+rVV10", "starting_structure": "a calculated one from the Materials Project"}, "ground_state": {"method": "r²SCAN+rVV10", "program": "dft", "energy_above_hull_meV_per_atom": 0, "magnetic_order": "none"}, "notes_on_the_results": {"notes": ["Without the coupling, neither edge is a threefold level that lies clear of the other bands, so no split-off energy is given.", "Spins at the valence edge: the band's two branches lie 4.0 meV apart. The edge lies 0.155 Å⁻¹ from the zone-boundary point k = (0, 1, 0.5), where time reversal makes them meet, and under 1 meV higher than the band there. Near that point they have no splitting that is linear in k, or one with a coefficient under 0.05 eV Å. The fit gives about 0.014, which is too small to be resolved here.", "Spins at the conduction edge: the band's two branches lie 247 meV apart, with their spins along [0 0 1]. The edge is a valley away from the k-points at which time reversal makes them meet, so it has no linear coefficient. Of such points the band comes nearest to the edge at the zone-boundary point k = (0.5, 0.5, 0), 61 meV higher, near which its branches part by 2αk, with α of 0.28 eV Å roughly along [1 −3 0], 0.20 roughly along [3 2 0], and next to nothing at right angles to both."]}, "run_times": {"this_property": ["r²SCAN single point (23 atoms, 54 k-points): 9 s on 4 vCPUs (AMD EPYC).", "r²SCAN single point (23 atoms, 250 k-points): 7 s on 16 vCPUs (AMD EPYC).", "r²SCAN single point with band energies, 2 runs (23 atoms, 54 k-points): 9 s (bands at 71 k-points) and 10 s (bands at 70 k-points) on 16 vCPUs (AMD EPYC).", "r²SCAN+SOC single point with band energies (23 atoms, 54 k-points, with a search for the band edges over many further k-points): 23 s on 16 vCPUs (AMD EPYC).", "Together these used 14 vCPU-minutes."]}}